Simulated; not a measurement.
{"formula": "Sn2GeF8", "space_group": "C2/m", "property": "infrared spectrum", "method": {"name": "r²SCAN+rVV10, from the harmonic vibrations at Γ and the Born charges, with the response to a field in r²SCAN", "program": "dft", "known_error": "In our tests of r²SCAN on 200 measured infrared and Raman lines of 41 crystals, half of the frequencies were within 1.6% and nine in ten within 7%, soft ones worst, but no intensity was compared with a measurement."}, "notes": ["By symmetry, the optical modes are 9Ag + 6Bg, seen in Raman spectra alone; and 6Au + 9Bu, seen in infrared spectra alone.", "Only a few kinds of bond are examined in naming a mode's motion, so it may also stretch others.", "The lines are at their harmonic, transverse frequencies, and a negative one is imaginary. Stability away from Γ wasn't calculated. Intensities are areas, averaged over directions and for a mole of the formula as it's written. A relative one has the largest as 100, and is null where symmetry forbids the line. Brackets give the direction of the field that is absorbed. Only the main shares of the kinetic energy are given.", "The values leave out spin–orbit coupling.", "The remaining notes are on the crystal's structure and ground state.", "The gap of a halide in r²SCAN+rVV10 is typically 25 to 35% too narrow, by our tests."], "caution": "Some of these results are doubtful; see the notes after them.", "values": {"infrared_active_lines": 15, "strongest_line_cm-1": null, "as_calculated_for_the_unstable_structure": {"strongest_line_cm-1": 538, "its_intensity_km_per_mol": 811, "total_intensity_km_per_mol": 3791, "highest_polar_longitudinal_frequency_cm-1": 647, "lines": [{"frequency_cm-1": -30, "symmetry": "Bg", "relative_intensity": null, "raman_active": true, "kinetic_energy": "F 100%", "motion": "turns GeF₆ groups"}, {"frequency_cm-1": 79, "symmetry": "Ag", "relative_intensity": null, "raman_active": true, "kinetic_energy": "Sn 62%, F 38%"}, {"frequency_cm-1": 90, "symmetry": "Bg", "relative_intensity": null, "raman_active": true, "kinetic_energy": "Sn 77%, F 23%"}, {"frequency_cm-1": 102, "symmetry": "Bu (⊥ b)", "relative_intensity": 18, "raman_active": false, "kinetic_energy": "Sn 40%, F 40%, Ge 20%", "motion": "shifts GeF₆ groups"}, {"frequency_cm-1": 114, "symmetry": "Bu (⊥ b)", "relative_intensity": 10, "raman_active": false, "kinetic_energy": "F 49%, Sn 35%, Ge 16%", "motion": "shifts GeF₆ groups"}, {"frequency_cm-1": 115, "symmetry": "Au (∥ b)", "relative_intensity": 36, "raman_active": false, "kinetic_energy": "F 55%, Sn 34%"}, {"frequency_cm-1": 118, "symmetry": "Ag", "relative_intensity": null, "raman_active": true, "kinetic_energy": "F 63%, Sn 37%", "motion": "turns GeF₆ groups"}, {"frequency_cm-1": 135, "symmetry": "Bg", "relative_intensity": null, "raman_active": true, "kinetic_energy": "F 80%, Sn 20%"}, {"frequency_cm-1": 153, "symmetry": "Au (∥ b)", "relative_intensity": 24, "raman_active": false, "kinetic_energy": "F 87%"}, {"frequency_cm-1": 164, "symmetry": "Bg", "relative_intensity": null, "raman_active": true, "kinetic_energy": "F 98%"}, {"frequency_cm-1": 168, "symmetry": "Ag", "relative_intensity": null, "raman_active": true, "kinetic_energy": "Sn 91%"}, {"frequency_cm-1": 197, "symmetry": "Au (∥ b)", "relative_intensity": 6, "raman_active": false, "kinetic_energy": "F 99%", "motion": "bends GeF₆ groups"}, {"frequency_cm-1": 219, "symmetry": "Bu (⊥ b)", "relative_intensity": 13, "raman_active": false, "kinetic_energy": "F 96%", "motion": "bends GeF₆ groups"}, {"frequency_cm-1": 224, "symmetry": "Au (∥ b)", "relative_intensity": 3, "raman_active": false, "kinetic_energy": "F 97%", "motion": "bends GeF₆ groups"}, {"frequency_cm-1": 269, "symmetry": "Bu (⊥ b)", "relative_intensity": 41, "raman_active": false, "kinetic_energy": "F 87%", "motion": "stretches Sn–F"}, {"frequency_cm-1": 274, "symmetry": "Ag", "relative_intensity": null, "raman_active": true, "kinetic_energy": "F 97%", "motion": "stretches Sn–F"}, {"frequency_cm-1": 296, "symmetry": "Bg", "relative_intensity": null, "raman_active": true, "kinetic_energy": "F 100%", "motion": "bends GeF₆ groups"}, {"frequency_cm-1": 312, "symmetry": "Ag", "relative_intensity": null, "raman_active": true, "kinetic_energy": "F 100%", "motion": "bends GeF₆ groups"}, {"frequency_cm-1": 316, "symmetry": "Ag", "relative_intensity": null, "raman_active": true, "kinetic_energy": "F 100%", "motion": "bends GeF₆ groups"}, {"frequency_cm-1": 318, "symmetry": "Bu (⊥ b)", "relative_intensity": 9, "raman_active": false, "kinetic_energy": "F 61%, Ge 37%", "motion": "bends GeF₆ groups"}, {"frequency_cm-1": 321, "symmetry": "Au (∥ b)", "relative_intensity": 10, "raman_active": false, "kinetic_energy": "F 56%, Ge 40%", "motion": "bends GeF₆ groups"}, {"frequency_cm-1": 346, "symmetry": "Bu (⊥ b)", "relative_intensity": 44, "raman_active": false, "kinetic_energy": "F 72%, Ge 23%", "motion": "bends GeF₆ groups"}, {"frequency_cm-1": 373, "symmetry": "Bu (⊥ b)", "relative_intensity": 18, "raman_active": false, "kinetic_energy": "F 77%", "motion": "stretches Sn–F"}, {"frequency_cm-1": 394, "symmetry": "Ag", "relative_intensity": null, "raman_active": true, "kinetic_energy": "F 93%", "motion": "stretches Sn–F"}, {"frequency_cm-1": 404, "symmetry": "Bg", "relative_intensity": null, "raman_active": true, "kinetic_energy": "F 100%", "motion": "stretches Ge–F antisymmetrically"}, {"frequency_cm-1": 450, "symmetry": "Ag", "relative_intensity": null, "raman_active": true, "kinetic_energy": "F 100%", "motion": "stretches Ge–F antisymmetrically"}, {"frequency_cm-1": 538, "symmetry": "Au (∥ b)", "relative_intensity": 100, "raman_active": false, "kinetic_energy": "F 72%, Ge 27%", "motion": "stretches Ge–F antisymmetrically"}, {"frequency_cm-1": 563, "symmetry": "Bu (⊥ b)", "relative_intensity": 58, "raman_active": false, "kinetic_energy": "F 76%, Ge 24%", "motion": "stretches Ge–F antisymmetrically"}, {"frequency_cm-1": 582, "symmetry": "Bu (⊥ b)", "relative_intensity": 75, "raman_active": false, "kinetic_energy": "F 75%, Ge 25%", "motion": "stretches Ge–F antisymmetrically"}, {"frequency_cm-1": 614, "symmetry": "Ag", "relative_intensity": null, "raman_active": true, "kinetic_energy": "F 100%", "motion": "stretches Ge–F symmetrically"}]}}, "structure": {"cell": {"a": 9.406, "b": 7.13, "c": 5.32, "beta": 105.67}, "sites": [["Sn", "4i", 0.355, 0, 0.7097], ["Ge", "2a", 0, 0, 0], ["F", "4i", 0.1148, 0, 0.7795], ["F", "4i", 0.3999, 0, 0.1167], ["F", "8j", 0.1152, 0.1785, 0.1966]], "relaxed_in": "r²SCAN+rVV10", "starting_structure": "a calculated one from the Alexandria database"}, "ground_state": {"method": "r²SCAN+rVV10", "program": "dft", "energy_above_hull_meV_per_atom": 24, "magnetic_order": "none"}, "notes_on_the_results": {"notes": ["No line or strength counts as a value, since the structure is unstable.", "The Born charges, as means over directions and each element's atoms, are 2.94 for Sn, 4.19 for Ge and −1.26 for F. A line's dipole needn't follow from the mean Born charges, since their principal values run from −2.33 to −0.46 for F.", "An imaginary frequency means that in r²SCAN+rVV10 the crystal would distort along that vibration. Moving the atoms along the vibration at 30i cm⁻¹ would lower the space group to P-1."]}, "run_times": {"this_property": ["r²SCAN+rVV10 finite-difference Γ-point phonons with their ground state (11 atoms, 60 k-points): 85 s on 16 vCPUs (Intel Xeon).", "r²SCAN DFPT permittivity and Born charges with their ground state (11 atoms, 60 k-points, further k-points of its own for the field's response): 9 s on 16 vCPUs (AMD EPYC).", "Together these used 25 vCPU-minutes."]}}